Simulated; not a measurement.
{"formula": "CaTe", "space_group": "Fm-3m", "property": "the gap in a hybrid made for molecules, with unscreened exchange at long range", "method": {"name": "a long-range corrected hybrid, starting from the crystal as relaxed in r²SCAN+rVV10", "program": "dft", "settings": {"hybrid": "LC-wPBE"}, "run_in": "LC-ωPBE", "as_run": ["The DFT code calculated the crystal as relaxed in r²SCAN+rVV10, with no atom moved, in LC-ωPBE, which has no exact exchange at short range and 100% at long range, on PBE."], "in_general": "CAM-B3LYP (Yanai et al., 2004) and LC-ωPBE (Vydrov and Scuseria, 2006) lack a crystal's screening. Spin–orbit coupling and zero-point motion are left out. Allowing for those, in our tests CAM-B3LYP's gaps were 1 to 3 eV too wide in semiconductors and main-group oxides, and LC-ωPBE's 4 to 5, reaching 5 and 7 with partly filled d shells. CAM-B3LYP was within about 1 eV in alkali halides and alkaline-earth fluorides. The DFT code gives the levels and the moments. Our own scripts find the band edges, taking levels between the k-mesh's points from a like hybrid of shorter range.", "caveats": ["Spin–orbit coupling, which is left out, may narrow this gap. In our tests on 257 tellurides, pooled over methods from PBE and r²SCAN to hybrids and G₀W₀, it took 0.2 eV off the gap in the median, and up to 0.6."]}, "notes": ["The DFT code calculated the crystal as relaxed in r²SCAN+rVV10, with no atom moved, in LC-ωPBE, which has no exact exchange at short range and 100% at long range, on PBE."], "structure": {"cell": {"a": 6.348}, "sites": [["Ca", "4a", 0, 0, 0], ["Te", "4b", 0.5, 0.5, 0.5]], "relaxed_in": "r²SCAN+rVV10", "starting_structure": "a measured one from the Crystallography Open Database"}, "values": {"band_gap_by_LC-ωPBE_in_eV": 6.62}, "notes_on_the_results": {"notes": ["Band gap (LC-ωPBE): 6.62 eV, indirect, from Γ to X. The least direct gap is 8.19 eV, at X. Spin–orbit coupling, which is left out, may narrow this gap. In our tests on 257 tellurides, pooled over methods from PBE and r²SCAN to hybrids and G₀W₀, it took 0.2 eV off the gap in the median, and up to 0.6. r²SCAN+rVV10's own gap is 1.88 eV, and its least direct gap is 3.01 eV."]}, "run_times": {"this_calculation": ["LC-ωPBE single point (2 atoms, 5×5×5 k-mesh): 4 s on 16 vCPUs (AMD EPYC).", "The DFT code, double-range-separated hybrid single point with band energies (2 atoms, 5×5×5 k-mesh, bands at 1 k-point): 5 s on 16 vCPUs (AMD EPYC).", "Together these used 2.4 vCPU-minutes."]}}